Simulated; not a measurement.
{"formula": "AgCuF3", "space_group": "P-1", "property": "Bader charges", "method": {"name": "r²SCAN, with Bader's analysis of the density", "program": "our DFT code", "known_error": "In our tests on over 100 crystals, our DFT code's and VASP's mean charges of an element differed by 0.01 e in the median, and by about 0.3 e at most, in perchlorates, where our DFT code's match a calculation with all the electrons."}, "notes": ["A Bader charge is not an oxidation state: in a salt it's usually smaller, and in an alloy it also counts how the atoms share the space.", "Our own script averages the atoms' charges, and gives any maximum of the density on a bond between two like atoms of a non-metal or metalloid to those atoms.", "The remaining notes are on the crystal's structure and ground state.", "r²SCAN can choose the wrong magnetic order, or give one to a crystal that really has none."], "caution": "The crystal's structure or ground state is in some doubt; see the notes after the results.", "values": {"mean_charges_e": {"Ag": 0.81, "Cu": 1.4, "F": -0.74}, "mean_basin_volumes_Å3": {"Ag": 18.0, "Cu": 8.7, "F": 11.8}}, "structure": {"cell": {"a": 5.555, "b": 5.553, "c": 8.08, "alpha": 89.14, "beta": 89.39, "gamma": 85.64}, "sites": [["Ag", "2i", 0.0338, 0.503, 0.2502], ["Ag", "2i", 0.4649, 0.0121, 0.7503], ["Cu", "1a", 0, 0, 0], ["Cu", "1b", 0, 0, 0.5], ["Cu", "1e", 0.5, 0.5, 0], ["Cu", "1h", 0.5, 0.5, 0.5], ["F", "2i", 0.0268, 0.9228, 0.7276], ["F", "2i", 0.1866, 0.2673, 0.9648], ["F", "2i", 0.2336, 0.3127, 0.5354], ["F", "2i", 0.2858, 0.7868, 0.4514], ["F", "2i", 0.2922, 0.7917, 0.0443], ["F", "2i", 0.4946, 0.4202, 0.2278]], "relaxed_in": "r²SCAN", "starting_structure": "a calculated one from the Materials Project"}, "ground_state": {"method": "r²SCAN", "program": "our DFT code", "energy_above_hull_meV_per_atom": 0, "magnetic_order": "antiferromagnetic"}, "notes_on_the_results": {"notes": ["The remaining notes are on the crystal's structure and ground state.", "Without a U, the gap in r²SCAN of a compound with moments on an open d shell can be several times too narrow."]}, "run_times": {"this_property": ["Our DFT code, r²SCAN single point with Bader charges (40 atoms, 90 k-points, spin-polarised): 2.0 min on 16 vCPUs (AMD EPYC)."]}}